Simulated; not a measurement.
{"formula": "HfGe", "space_group": "Cmcm", "property": "band gap", "method": {"name": "HSE06, without phonons or spin–orbit coupling", "program": "dft", "known_error": "In our tests HSE06 closed several narrow gaps, of up to 0.3 eV, and an optical one of 0.75 eV. A zero can also be false where the real crystal has a lower symmetry."}, "caution": "The crystal's structure or ground state is in some doubt; see the notes after the results.", "structure": {"cell": {"a": 3.747, "b": 10.025, "c": 3.858}, "sites": [["Hf", "4c", 0, 0.1428, 0.25], ["Ge", "4c", 0, 0.4108, 0.25]], "relaxed_in": "r²SCAN", "starting_structure": "a calculated one from the Alexandria database"}, "values": {"band_gap_eV": 0.0}, "measured": ["Measured on HfGe (Pnma): band gap 0 eV (metallic, no gap)."], "ground_state": {"method": "r²SCAN", "program": "dft", "energy_above_hull_meV_per_atom": 23, "band_gap_eV": 0.0, "band_gap_with_spin_orbit_eV": 0.0, "magnetic_order": "none"}, "notes_on_the_results": {"notes": ["The remaining notes are on the crystal's structure and ground state.", "Another structure of this formula, one built by analogy with a form of ZrGe, in space group Pnma, lies 21 meV per atom below the crystal."]}, "run_times": {"this_property": ["HSE06 single point with band energies (4 atoms, 300 k-points, bands at 9 k-points): 2.2 min on 16 vCPUs (AMD EPYC)."]}}